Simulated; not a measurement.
{"formula": "TaSi2", "space_group": "P6_422", "property": "plasma frequency and Fermi velocity", "method": {"name": "r²SCAN", "program": "The DFT code and BoltzTraP2 26.3.1", "known_error": "In our tests on 28 metals, its plasma frequencies missed the measured ones by 13% in the median and were mostly too high, most of all in the magnets Fe and FeSn, at 1.7 and 2.6 times the measured."}, "notes": ["BoltzTraP2 interpolated the bands from 144 irreducible k-points. The sums over the Fermi surface are at 300 K, without spin–orbit coupling. The plasma frequency is Drude's, unscreened. All electrons are taken to have one mean free path λ, which isn't calculated. Correlations that make electrons heavier are left out."], "values": {"plasma_frequency_eV": 3.65, "rms_fermi_velocity_1e5_m_per_s": 4.91, "resistivity_times_mean_free_path_1e-16_ohm_m2": 19.7, "lowest_plasma_frequency_eV": 3.34, "highest_plasma_frequency_eV": 4.2, "resistivity_times_mean_free_path_along_best_axis_1e-16_ohm_m2": 19.5, "resistivity_times_mean_free_path_along_worst_axis_1e-16_ohm_m2": 20.3}, "measured": ["Measured: plasma energy 3.45 eV (optical).", "Measured: plasma energy 2.7 eV (optical).", "Measured: plasma energy 2.6 eV (Drude fit to optical constants)."], "structure": {"cell": {"a": 4.78, "c": 6.555}, "sites": [["Ta", "3c", 0.5, 0, 0], ["Si", "6i", 0.1583, 0.3166, 0]], "relaxed_in": "r²SCAN", "starting_structure": "a measured one from the Crystallography Open Database"}, "ground_state": {"method": "r²SCAN", "program": "dft", "energy_above_hull_meV_per_atom": 0, "magnetic_order": "none"}, "notes_on_the_results": {"notes": ["The plasma frequency is 3.34 eV in the ab plane and 4.20 along c, with a root mean square of 3.65.", "The resistivity times λ is 19.5 × 10⁻¹⁶ Ω m² in the ab plane and 20.3 along c, with a harmonic mean of 19.7."]}, "run_times": {"this_property": ["r²SCAN single point with band energies, 2 runs (9 atoms, 384 k-points): 21 s (bands at 56 k-points) and 34 s (bands at 144 k-points) on 4 vCPUs (Intel Xeon).", "r²SCAN single point with band energies (9 atoms, 384 k-points, bands at 320 k-points): 14 s on 16 vCPUs (AMD EPYC).", "BoltzTraP2, band interpolation and Boltzmann transport, 2 runs (9 atoms, 3 bands): 8 s (56 irreducible k-points) and 8 s (144 irreducible k-points) on 4 vCPUs (Intel Xeon).", "Together these used 8.5 vCPU-minutes."]}}